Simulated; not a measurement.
{"material": "amorphous In₅₅Zn₃₉Ga₆ oxide", "family": "amorphous oxide semiconductors", "design": {"base": "In", "second": "Ga", "second_percent": 6, "third": "Zn", "third_percent": 39, "fourth": null, "fourth_percent": 0}, "nominal_atomic_percent": {"Ga": 2.6, "In": 23.86, "O": 56.62, "Zn": 16.92}, "method": "The learned potential PET-MAD-S 1.6 cooled 6 melts of about 98 atoms (starting temperature 2900 to 3200 K) at 64 to 71 K/ps, with its pressure corrected to DFT's, to 45% of their starting temperature, and then to 300 K in a few ps. r²SCAN+rVV10 then relaxed each glass's atoms and volume at 0 K. Springs kept the hot anions from pairing. So fast a quench leaves more disorder than a real glass has, and the composition may really crystallise or unmix. VASP then calculated the cells in r²SCAN+rVV10 at one k-point, without spin. A cell counts as relaxed if no force is over 0.15 eV/Å. A learned potential proposes how the ions follow a strain or a field, and directions in which it slides are pinned. That can leave one cell's modulus a fifth too high. The moduli are Voigt's averages, an upper bound. Neighbours are counted within 1.32 times the cation's usual distance to its three nearest anions, and their means are over the cations. The mean bond length averages each kind of bond's median. The formation energy is from the elements' crystals and molecules, whose runs had their own cutoff and k-meshes, with no correction. The electrons' responses are plain r²SCAN's. ε∞ is from our DFT code, by perturbation theory on a 3×3×3 mesh, with the cells as VASP had relaxed them. The ions' part of κ is VASP's, with Born charges from a finite field at one k-point. The spectrum is VASP's, of independent electrons on a 3×3×3 mesh, with the empty bands raised by HSE06's shift. Tauc's line is fitted where α is 30,000 to 200,000 per cm, and no gap is given where it ends well below the cells' lowest transitions. The index is at 633 nm, from our DFT code's ε∞, with that spectrum's dispersion.", "check_against_measurements": {"summary": "Against measurements on dense films and bulk glasses of oxides and oxynitrides, this method's mean error, and its root-mean-square error in a change, were: density 1% low and 5% (45 cases); Young's modulus 18% low and 21% (29 cases); index 1% high and 3% (34 cases); dielectric constant κ 3% low and 37% (76 cases); Tauc gap 13% low and 23% (31 cases, and 1 with no value). Over amorphous materials of all sorts, they were 1% high and 2% for 50 bond lengths, and 1% high and 13% for 53 coordination numbers. No formation energy or thermal conductivity was compared. Those cases had ε∞ from VASP's finite field at one k-point, so the index and κ with our DFT code's ε∞ haven't been compared with measurements.", "properties": {"density": {"bar": "met", "least_change_taken_as_resolved": "12%"}, "Young's modulus": {"bar": "missed, with an error in a change of 21% (23% among films), against a bar of 11% and 64% for predicting no change", "least_change_taken_as_resolved": "26%"}, "refractive index": {"bar": "missed, with an error in a change of 4.1% among films, against a bar of 3.5% and 19% for predicting no change", "least_change_taken_as_resolved": "7%"}, "dielectric constant κ": {"bar": "missed, with an error in a change of 37% (45% among films), against a bar of 15% and 90% for predicting no change", "least_change_taken_as_resolved": "57%"}, "mean bond length": {"bar": "missed, with an error in a change of 2.7% among films, against a bar of 2% and 22% for predicting no change", "least_change_taken_as_resolved": "4%"}, "mean coordination number": {"bar": "missed, with an error in a change of 13% (15% among films), against a bar of 10% and 69% for predicting no change", "least_change_taken_as_resolved": "17%"}}}, "density_g_per_cm3": {"mean": 6.303, "standard_error": 0.046, "cells": 6}, "youngs_modulus_gpa": {"mean": 102.451, "standard_error": 2.953, "cells": 6}, "refractive_index": {"mean": 2.188, "standard_error": 0.008, "cells": 4}, "static_dielectric_constant": {"mean": 13.95, "standard_error": 0.966, "cells": 4}, "mean_coordination": {"mean": 4.941, "standard_error": 0.06, "cells": 6}, "mean_bond_length_angstrom": {"mean": 2.088, "standard_error": 0.006, "cells": 6}, "formation_energy_ev_per_atom": {"mean": -1.699, "standard_error": 0.003, "cells": 6}, "reuss_lower_bound_on_youngs_modulus_gpa": 95.909, "neighbours": {"Ga": {"O": {"number": 4.2, "median_distance_angstrom": 1.869}}, "In": {"O": {"number": 5.461, "median_distance_angstrom": 2.156}}, "O": {"Ga": {"number": 0.189, "median_distance_angstrom": 1.869}, "In": {"number": 2.305, "median_distance_angstrom": 2.156}, "Zn": {"number": 1.293, "median_distance_angstrom": 2.001}}, "Zn": {"O": {"number": 4.32, "median_distance_angstrom": 2.001}}}, "notes_on_the_results": {"remarks": ["HSE06's highest filled and lowest empty levels at Γ, which may be a defect's, lie 2.20, 2.04, 1.95, 2.12 eV apart in the cells. It puts the six levels on each side of the gap 1.17 eV further apart, on average, than r²SCAN does.", "No Tauc gap is given, since the fitted line ends below the cells' lowest transitions.", "The cells' own indices are 2.175, 2.191, 2.209, 2.177, and those cells' mean density is 6.269 g/cm³.", "These cells' mean spectrum absorbs at the index's wavelength (α is about 2,000 cm⁻¹), so that figure is the real part."]}, "run_times": ["r²SCAN response to a field in our DFT code, 4 runs (97 to 99 atoms): 29 to 31 s each on one H100."]}